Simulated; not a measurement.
{"formula": "Fe3Co", "space_group": "Cmme", "property": "magnetocrystalline anisotropy and orbital moments", "method": {"name": "r²SCAN with spin–orbit coupling, in the projected form, by second variation, summed by tetrahedra", "program": "dft", "known_error": "On 20 ferromagnetic metals in our tests, given their measured structures and orders, it had the measured easy direction for 16 and the anisotropy constant within a factor of two for 10, but another order can reverse its sign. r²SCAN has no unique form for spins that can tilt. On 60 random magnets with small cells, in the DFT code but with smearing, older PAW data and coarser k-meshes, the spin–orbit part in its multicollinear form, which we trust less, differed from the projected form's by a median of 21%, and had the other sign for 6. In the projected form, second variation came within 10% of self-consistent runs for 56 of the 58 of those that had both."}, "notes": ["The anisotropy field is 2K/M, the magnetic hardness is √(K/μ₀M²), and the bound on the energy product is for a coercivity as large as that field.", "The anisotropy is for 0 K, and includes the dipolar energy. We haven't tested the orbital moments against measurements.", "An element's sites are numbered as they come in the structure.", "The remaining notes are on the crystal's structure and ground state.", "r²SCAN puts the magnetic metals Cr, Fe and Co too low in energy beside many of their compounds, so one that has been made can seem unstable, most of all where that element is among its competing phases.", "r²SCAN can give a metal moments that are too large, or that the real one lacks, and can choose the wrong order."], "caution": "The crystal's structure or ground state is in some doubt; see the notes after the results.", "structure": {"cell": {"a": 2.847, "b": 4.037, "c": 16.075}, "sites": [["Fe", "4g", 0, 0.25, 0.0633], ["Fe", "4g", 0, 0.25, 0.3161], ["Fe", "4g", 0, 0.25, 0.8107], ["Co", "4g", 0, 0.25, 0.5615]], "relaxed_in": "r²SCAN", "starting_structure": "a calculated one from the Alexandria database"}, "values": {"anisotropy_constant_MJ_per_m3": 0.15, "anisotropy_energy_meV_per_magnetic_atom": 0.011, "easy_axis": "b", "hard_axis": "a", "direction_is_clear_of_the_k_point_error": true, "anisotropy_field_T": 0.15, "magnetic_hardness_parameter": 0.17, "bound_on_the_energy_product_kJ_per_m3": 281, "spin_magnetisation_T": 2.49, "orbital_moments_μB": {"spins along b": {"Fe1": 0.045, "Fe2": 0.047, "Fe3": 0.048, "Co": 0.077}, "spins along c": {"Fe1": 0.045, "Fe2": 0.048, "Fe3": 0.047, "Co": 0.075}}}, "measured": ["Measured on Fe3Co (phase not stated): saturation magnetisation 2.504 T (298 K)."], "ground_state": {"method": "r²SCAN", "program": "dft", "energy_above_hull_meV_per_atom": 88, "magnetic_order": "ferromagnetic"}, "notes_on_the_results": {"notes": ["Spin–orbit coupling is added to the collinear state by second variation. In r²SCAN the spin moments within atomic spheres are Fe1 2.78, Fe2 2.83, Fe3 2.77, Co 2.06 μB. The magnetic atoms are taken to be those of Fe1, Fe2, Fe3 and Co.", "The easiest direction is b. Spins along c cost 0.0108 meV per magnetic atom more, and along a, the hardest, 0.0126. The barrier between the first two is K = 0.150 MJ/m³, to within about 0.052 from the k-points and how they are summed.", "In meV per magnetic atom, the energy along c less that along b is made of +0.0163 from spin–orbit coupling in second variation with smearing, −0.0075 from removing the smearing and +0.0020 from the dipolar fields between the atoms (without a sample's shape). Half the change in each element's spin–orbit energy is Fe −0.0047, Co +0.0208. That splits what two elements cause together equally between them, and would add up to the first part if second order were exact.", "Orbital moments are means over a site's atoms, projected on orthogonalised (Löwdin) atomic orbitals, in second variation, and positive where parallel to the atom's spin.", "The dipolar part is summed over the spin density of the run without spin–orbit coupling. It leaves out each atom's field on itself, taking an atom to be all the points that lie nearest to it.", "In its projected form, r²SCAN sees the spin density only along the direction that is being tested, so a tilt of the spins away from that direction has no exchange field.", "The finest k-mesh has 3,840 points. The directions' energies are summed on it by tetrahedra, which have no smearing but converge more slowly with the k-mesh. The density, the spin and orbital moments and the elements' shares have a Gaussian smearing of 0.1 eV. The PAW data and the cutoff, of 561 eV, are the defaults of the DFT code.", "The remaining notes are on the crystal's structure and ground state.", "Another structure of this formula, one from the Materials Project in space group P4/mmm, lies 83 meV per atom below the crystal."]}, "run_times": {"this_property": ["r²SCAN single point (8 atoms, 480 k-points, spin-polarised): 25 s on 4 vCPUs (Intel Xeon).", "NumPy and SciPy, dipolar sum over the spin density: 2 s on 4 vCPUs (Intel Xeon).", "r²SCAN single point with force-theorem magnetic anisotropy, continued from the converged state (8 atoms, 480 k-points, 3,840-point k-mesh for the non-self-consistent bands, spin-polarised): 5.1 min on 4 vCPUs (Intel Xeon).", "Together these used 22 vCPU-minutes."]}}